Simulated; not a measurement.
{"formula": "Na4NiSeO6", "space_group": "C2", "property": "electric field gradients and quadrupole couplings", "method": {"name": "r²SCAN+U (U = 2.4 eV on Ni)", "program": "our DFT code", "known_error": "In our tests on 74 crystals, none a known magnet or with a U, 83 quadrupole couplings lay typically 10% from the measured ones, but small ones can be far off, and in four salts with nearly degenerate d orbitals Fe's Mössbauer splittings were mostly 1.6 to 3 times too large."}, "notes": ["The gradients are for atoms at rest. Vzz is the tensor's principal value of largest size. A coupling is the size of eQVzz/h, for the isotope's tabulated quadrupole moment Q (Stone, IAEA, INDC(NDS)-0833, 2021). A site's number counts its element's sites in the structure's order.", "The gradient at Ni is less sure than the known error says. In our repeats of gradients over 0.3 × 10²¹ V/m² that passed our other checks, our DFT code's and VASP's sizes differed by over a quarter at 17 of 48 sites of Ni and 12 of 44 of Ir, against 4% of all others.", "The gradients are those of the magnetic state, whose order, uneven filling of the orbitals or slight distortion can give a site a gradient or an asymmetry that the structure's symmetry forbids. Where it makes a site's atoms differ, the largest is given. An NQR line leaves out the hyperfine field of that order, which would split it.", "The remaining notes are on the crystal's structure and ground state.", "In our tests on oxides of divalent Mn or Ni, the gap in r²SCAN with a U was mostly too narrow, by up to 1.8 eV.", "r²SCAN+U can choose the wrong magnetic order, or give one to a crystal that really has none."], "values": {"sites": {"Na1": {"Vzz_1e21_V_per_m2": -2.74, "asymmetry": 0.74, "Vzz_axis": "at 36° to its shortest bond (to O)", "isotope": "23Na", "quadrupole_coupling_size_MHz": 6.9, "highest_NQR_line_MHz": 3.75}, "Na2": {"Vzz_1e21_V_per_m2": -1.44, "asymmetry": 0.18, "Vzz_axis": "at 50° to its shortest bond (to O)", "isotope": "23Na", "quadrupole_coupling_size_MHz": 3.63, "highest_NQR_line_MHz": 1.82}, "Na3": {"Vzz_1e21_V_per_m2": -2.4, "asymmetry": 0.2, "Vzz_axis": "at 16° to its shortest bond (to O)", "isotope": "23Na", "quadrupole_coupling_size_MHz": 6.03, "highest_NQR_line_MHz": 3.03}, "Na4": {"Vzz_1e21_V_per_m2": 1.46, "asymmetry": 0.05, "Vzz_axis": "at 63° to its shortest bond (to O)", "isotope": "23Na", "quadrupole_coupling_size_MHz": 3.67, "highest_NQR_line_MHz": 1.84}, "Ni": {"Vzz_1e21_V_per_m2": 1.07, "asymmetry": 0.34, "isotope": "61Ni", "quadrupole_coupling_size_MHz": 4.2, "highest_NQR_line_MHz": 2.14}, "Se": {"Vzz_1e21_V_per_m2": -1.83, "asymmetry": 0.31}, "O1": {"Vzz_1e21_V_per_m2": 15.2, "asymmetry": 0.36, "isotope": "17O", "quadrupole_coupling_size_MHz": 9.4, "highest_NQR_line_MHz": 2.75}, "O2": {"Vzz_1e21_V_per_m2": 15.8, "asymmetry": 0.33, "isotope": "17O", "quadrupole_coupling_size_MHz": 9.8, "highest_NQR_line_MHz": 2.88}, "O3": {"Vzz_1e21_V_per_m2": 15.3, "asymmetry": 0.34, "isotope": "17O", "quadrupole_coupling_size_MHz": 9.44, "highest_NQR_line_MHz": 2.77}}}, "structure": {"cell": {"a": 5.313, "b": 9.171, "c": 5.564, "beta": 109.24}, "sites": [["Na", "2a", 0, 0, 0], ["Na", "2a", 0, 0.3196, 0], ["Na", "2a", 0, 0.6655, 0], ["Na", "2b", 0, 0.1608, 0.5], ["Ni", "2b", 0, 0.8281, 0.5], ["Se", "2b", 0, 0.4937, 0.5], ["O", "4c", 0.1956, 0.6427, 0.7013], ["O", "4c", 0.2149, 0.4841, 0.3029], ["O", "4c", 0.2261, 0.3567, 0.7024]], "relaxed_in": "r²SCAN+U (U = 2.4 eV on Ni)", "starting_structure": "a calculated one from the Open Quantum Materials Database"}, "ground_state": {"method": "r²SCAN+U", "program": "our DFT code", "energy_above_hull_meV_per_atom": 30, "magnetic_order": "antiferromagnetic"}, "run_times": {"this_property": ["Our DFT code, r²SCAN+U single point with electric field gradients (24 atoms, 144 k-points, spin-polarised): 52 s on 16 vCPUs (Intel Xeon)."]}}